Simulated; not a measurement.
{"material": "amorphous Si₀.₉B₀.₁O₀.₇₈N₀.₇₈ on 4H-SiC", "family": "amorphous insulators on GaN and silicon carbide", "design": {"channel": "4H-SiC", "host": "Si", "guest": "B", "share": 0.1, "nitrogen": 0.5}, "what": "one cell of amorphous Si₀.₉B₀.₁O₀.₇₈N₀.₇₈", "formula": "B5N39O39Si45", "method": "Quenched from the melt with the learned potential PET-MAD, which also gave the vibrations, and relaxed with its cell in r²SCAN (our DFT code). The gap with vibrations is from one snapshot, so its difference from the gap at rest is noisy. A gap is at Γ. It passes over one filled level for every 20 anions, and up to as many empty ones that are spread over fewer than ten atoms. The optical permittivity is from r²SCAN in VASP.", "check_against_measurements": {"summary": "Barriers for holes were compared with 18 photoemission values from three groups, mostly of simple oxides on GaN. A change of insulator within one group's values was 0.63 eV off, against 1.03 eV for predicting no change, but among the metal oxides alone it was hardly better than predicting no change. Barriers for electrons failed the same check (1.6 eV off, no better than no change), and oxynitrides, the interface's own dipole and the other properties are unchecked.", "properties": {"barrier for holes": {"bar": "missed, with an error in a change of 0.63 eV, where 0.5 was allowed and predicting no change gives 1.03", "least_change_taken_as_resolved": "0.65 eV"}}, "failed": {"barrier for electrons": "an error in a change of 1.63 eV, against a bar of 0.50 and 1.60 for predicting no change"}}, "known_limit": "Against 12 measured cases on GaN and SiC, ten of this method's conduction edges were within about 0.8 eV, as often high as low. MgO's was about 3 eV too low, and that of an oxide of Al and Ti 1.5 eV too high. So a change in the barrier for electrons between insulators was no better than predicting none.", "caveats": ["By our own rule, a cell is partly crystallised if its cations' strongest Bragg peak is over half a perfect crystal's. Glassy ones have 0.15 to 0.4 of it, and some lie between.", "The hybrid's gaps of these glasses can miss those of real films by about 2 eV either way. Silica's is 9.9 eV against a measured 8.9 (Afanas'ev and Stesmans, 2000), and MgO's barriers on GaN are 2.3 eV for holes and 0.1 for electrons, against a measured 1.2 and 2.8 (Supardan and colleagues, 2019)."], "quench_ps": 13.8, "partly_crystallised": false, "density_g_cm3": 2.445, "optical_permittivity_zz": 2.858, "gap_ev": {"r2scan": 4.038, "hse06": 4.993, "dielectric_dependent_pbe0": 6.668, "dielectric_dependent_pbe0_with_vibrations": 6.558}, "cations": {"B": {"anions_around": 3.0, "median_bond_angstrom": 1.462}, "Si": {"anions_around": 4.022, "median_bond_angstrom": 1.703}}, "largest_force_left_ev_angstrom": 0.017, "structure_from_learned_potential": {"lattice_angstrom": [[11.934, 0.0, 0.0], [0.0, 11.934, 0.0], [0.0, 0.0, 11.934]], "sites_fractional": [["Si", 0.8216, 0.1064, 0.2925], ["N", 0.7916, 0.9303, 0.753], ["N", 0.6013, 0.5338, 0.131], ["Si", 0.0162, 0.4995, 0.305], ["N", 0.8182, 0.4214, 0.4506], ["Si", 0.887, 0.7451, 0.5433], ["O", 0.1593, 0.2425, 0.8383], ["O", 0.0253, 0.4979, 0.4414], ["N", 0.7924, 0.6091, 0.0665], ["O", 0.9586, 0.0723, 0.2833], ["O", 0.4769, 0.2409, 0.3619], ["N", 0.5842, 0.8156, 0.7018], ["N", 0.6914, 0.4157, 0.7303], ["N", 0.5112, 0.8731, 0.0331], ["O", 0.1023, 0.2292, 0.2361], ["N", 0.6241, 0.963, 0.5587], ["O", 0.2306, 0.045, 0.9093], ["Si", 0.5153, 0.9341, 0.6419], ["O", 0.2215, 0.5734, 0.9568], ["Si", 0.8161, 0.3673, 0.3162], ["Si", 0.204, 0.9093, 0.9257], ["Si", 0.0909, 0.3125, 0.9349], ["O", 0.7889, 0.1271, 0.9696], ["Si", 0.4745, 0.5698, 0.7084], ["Si", 0.4697, 0.4861, 0.4743], ["Si", 0.6816, 0.3301, 0.8464], ["Si", 0.6403, 0.8237, 0.0144], ["Si", 0.4439, 0.3212, 0.2559], ["Si", 0.1273, 0.9522, 0.6858], ["O", 0.5964, 0.2276, 0.8146], ["Si", 0.3181, 0.6637, 0.4885], ["Si", 0.9173, 0.4934, 0.5243], ["Si", 0.0175, 0.7592, 0.791], ["Si", 0.9608, 0.5072, 0.7768], ["N", 0.8286, 0.6128, 0.5301], ["N", 0.9058, 0.438, 0.2284], ["Si", 0.1009, 0.1101, 0.3022], ["N", 0.0523, 0.6217, 0.8084], ["B", 0.3021, 0.8706, 0.5401], ["O", 0.4075, 0.6598, 0.0301], ["O", 0.3849, 0.9129, 0.607], ["O", 0.812, 0.3046, 0.8661], ["Si", 0.543, 0.4226, 0.0532], ["N", 0.3375, 0.8632, 0.9482], ["Si", 0.5023, 0.176, 0.7287], ["Si", 0.7061, 0.875, 0.6461], ["N", 0.1847, 0.8737, 0.5775], ["Si", 0.2167, 0.1525, 0.5343], ["Si", 0.5867, 0.3828, 0.6395], ["B", 0.4368, 0.9333, 0.9603], ["O", 0.389, 0.3783, 0.4956], ["N", 0.1533, 0.7794, 0.2775], ["O", 0.687, 0.3816, 0.2812], ["O", 0.318, 0.624, 0.354], ["Si", 0.3956, 0.7906, 0.0611], ["Si", 0.1919, 0.8752, 0.1745], ["N", 0.9864, 0.5849, 0.0202], ["Si", 0.1027, 0.7576, 0.5526], ["B", 0.6779, 0.6249, 0.1022], ["N", 0.9768, 0.6266, 0.2551], ["O", 0.3534, 0.1493, 0.5176], ["N", 0.3312, 0.8019, 0.4446], ["N", 0.6038, 0.4674, 0.5239], ["O", 0.475, 0.4348, 0.7035], ["Si", 0.2901, 0.7552, 0.3113], ["N", 0.1228, 0.87, 0.8097], ["O", 0.3909, 0.6027, 0.8122], ["N", 0.1769, 0.3477, 0.046], ["O", 0.1995, 0.0753, 0.671], ["Si", 0.7227, 0.5303, 0.4664], ["B", 0.7113, 0.5325, 0.7695], ["O", 0.9437, 0.0112, 0.07], ["O", 0.9579, 0.4604, 0.6491], ["O", 0.2044, 0.2646, 0.6161], ["O", 0.9198, 0.1222, 0.7938], ["O", 0.3498, 0.2119, 0.009], ["Si", 0.2333, 0.2055, 0.7352], ["O", 0.5086, 0.042, 0.7235], ["O", 0.0015, 0.9836, 0.6581], ["Si", 0.8795, 0.0382, 0.6931], ["O", 0.1315, 0.4488, 0.2574], ["Si", 0.7909, 0.8555, 0.8745], ["N", 0.3305, 0.8212, 0.1863], ["N", 0.6759, 0.7636, 0.8852], ["Si", 0.3566, 0.5675, 0.9433], ["O", 0.6294, 0.398, 0.9509], ["O", 0.1905, 0.6534, 0.5411], ["O", 0.7522, 0.0277, 0.3741], ["Si", 0.9914, 0.9657, 0.1885], ["N", 0.7513, 0.9123, 0.0031], ["Si", 0.8681, 0.6361, 0.9428], ["O", 0.6392, 0.7307, 0.1141], ["N", 0.3658, 0.1918, 0.7833], ["Si", 0.8085, 0.0282, 0.0575], ["N", 0.4207, 0.5963, 0.5612], ["N", 0.0442, 0.4281, 0.8678], ["Si", 0.0129, 0.7571, 0.2951], ["O", 0.4854, 0.4652, 0.3303], ["O", 0.8356, 0.235, 0.322], ["N", 0.9353, 0.8513, 0.2348], ["N", 0.9931, 0.7519, 0.6451], ["N", 0.4058, 0.4425, 0.9951], ["N", 0.9055, 0.7694, 0.8843], ["O", 0.0025, 0.7549, 0.4458], ["O", 0.989, 0.2316, 0.9734], ["O", 0.1456, 0.8657, 0.0435], ["Si", 0.9088, 0.5638, 0.1417], ["Si", 0.1706, 0.3368, 0.1921], ["N", 0.5353, 0.2494, 0.6053], ["Si", 0.751, 0.0026, 0.5055], ["Si", 0.0911, 0.5525, 0.9285], ["O", 0.4515, 0.0412, 0.9314], ["B", 0.6189, 0.7306, 0.7837], ["N", 0.5229, 0.3225, 0.1458], ["N", 0.1415, 0.1155, 0.4314], ["N", 0.1333, 0.0009, 0.2115], ["Si", 0.8813, 0.1946, 0.8998], ["O", 0.7635, 0.076, 0.1752], ["N", 0.6137, 0.6113, 0.7517], ["Si", 0.4413, 0.25, 0.4941], ["N", 0.8251, 0.5545, 0.8229], ["Si", 0.6102, 0.491, 0.2647], ["Si", 0.3264, 0.336, 0.0569], ["O", 0.6692, 0.5835, 0.3502], ["N", 0.8199, 0.0925, 0.5824], ["Si", 0.3457, 0.1229, 0.9106], ["N", 0.7951, 0.8484, 0.5359], ["N", 0.3127, 0.3292, 0.2045]]}, "structure_after_r2scan": {"lattice_angstrom": [[11.841, -0.349, -0.085], [-0.349, 12.19, -0.024], [-0.085, -0.024, 11.717]], "sites_fractional": [["Si", 0.8171, 0.1061, 0.2875], ["N", 0.7957, 0.9254, 0.7491], ["N", 0.6004, 0.5376, 0.1308], ["Si", 0.0144, 0.4984, 0.3058], ["N", 0.8089, 0.4181, 0.4513], ["Si", 0.8852, 0.7399, 0.5424], ["O", 0.1675, 0.2511, 0.8367], ["O", 0.0228, 0.4956, 0.4447], ["N", 0.793, 0.6145, 0.0699], ["O", 0.9519, 0.0682, 0.2833], ["O", 0.4836, 0.2446, 0.3611], ["N", 0.58, 0.8106, 0.7038], ["N", 0.6871, 0.4194, 0.7337], ["N", 0.5192, 0.8772, 0.034], ["O", 0.0942, 0.2288, 0.2367], ["N", 0.6254, 0.9505, 0.5549], ["O", 0.2331, 0.0443, 0.9129], ["Si", 0.52, 0.9308, 0.6477], ["O", 0.2225, 0.5784, 0.9644], ["Si", 0.8052, 0.3637, 0.3146], ["Si", 0.208, 0.9107, 0.9275], ["Si", 0.0972, 0.3174, 0.9331], ["O", 0.7926, 0.1202, 0.9512], ["Si", 0.4703, 0.5671, 0.7076], ["Si", 0.4629, 0.4822, 0.4751], ["Si", 0.6863, 0.3344, 0.8493], ["Si", 0.644, 0.8238, 0.0154], ["Si", 0.4395, 0.3261, 0.262], ["Si", 0.131, 0.9494, 0.6849], ["O", 0.6015, 0.2281, 0.8208], ["Si", 0.3166, 0.6633, 0.4874], ["Si", 0.9135, 0.4896, 0.5266], ["Si", 0.0204, 0.757, 0.7921], ["Si", 0.9575, 0.5058, 0.7816], ["N", 0.8301, 0.6061, 0.534], ["N", 0.8972, 0.4389, 0.2284], ["Si", 0.0968, 0.1121, 0.3028], ["N", 0.0514, 0.623, 0.811], ["B", 0.3053, 0.87, 0.5435], ["O", 0.4107, 0.6679, 0.0311], ["O", 0.3855, 0.9138, 0.6179], ["O", 0.8166, 0.3077, 0.8649], ["Si", 0.5417, 0.4298, 0.0473], ["N", 0.3414, 0.8695, 0.9496], ["Si", 0.5074, 0.1722, 0.7324], ["Si", 0.7057, 0.8659, 0.6423], ["N", 0.1859, 0.8754, 0.5734], ["Si", 0.2167, 0.1493, 0.5354], ["Si", 0.5785, 0.3849, 0.6439], ["B", 0.4441, 0.9405, 0.9659], ["O", 0.3853, 0.3695, 0.4925], ["N", 0.1544, 0.7887, 0.2832], ["O", 0.6753, 0.3813, 0.2754], ["O", 0.3115, 0.6302, 0.3487], ["Si", 0.3979, 0.7959, 0.0612], ["Si", 0.1935, 0.8831, 0.1788], ["N", 0.9852, 0.5867, 0.0217], ["Si", 0.1025, 0.7574, 0.5508], ["B", 0.6792, 0.6305, 0.1035], ["N", 0.9817, 0.6241, 0.2567], ["O", 0.352, 0.1433, 0.5093], ["N", 0.3376, 0.8008, 0.4503], ["N", 0.5972, 0.4679, 0.5258], ["O", 0.4671, 0.4342, 0.7056], ["Si", 0.2909, 0.7607, 0.3125], ["N", 0.1288, 0.8673, 0.8086], ["O", 0.3888, 0.604, 0.8107], ["N", 0.1827, 0.3501, 0.0483], ["O", 0.2026, 0.0749, 0.6724], ["Si", 0.7206, 0.5254, 0.4695], ["B", 0.7089, 0.5346, 0.7712], ["O", 0.947, 0.0158, 0.068], ["O", 0.9514, 0.456, 0.6534], ["O", 0.2167, 0.2605, 0.6168], ["O", 0.9192, 0.1336, 0.7744], ["O", 0.3429, 0.2143, 0.0151], ["Si", 0.241, 0.2047, 0.7388], ["O", 0.5239, 0.0424, 0.725], ["O", 0.0052, 0.9797, 0.6625], ["Si", 0.8843, 0.0341, 0.684], ["O", 0.1253, 0.4457, 0.2585], ["Si", 0.7963, 0.8527, 0.8737], ["N", 0.332, 0.8283, 0.1871], ["N", 0.6777, 0.7595, 0.8872], ["Si", 0.357, 0.5715, 0.9456], ["O", 0.6375, 0.3997, 0.9566], ["O", 0.1875, 0.6571, 0.541], ["O", 0.7422, 0.0177, 0.3591], ["Si", 0.9887, 0.964, 0.1873], ["N", 0.7583, 0.9116, 0.0014], ["Si", 0.8694, 0.6403, 0.9447], ["O", 0.6416, 0.7324, 0.1161], ["N", 0.373, 0.1847, 0.788], ["Si", 0.8127, 0.0323, 0.0484], ["N", 0.414, 0.5891, 0.5583], ["N", 0.0458, 0.4311, 0.8708], ["Si", 0.013, 0.7566, 0.2925], ["O", 0.482, 0.4646, 0.3283], ["O", 0.8239, 0.2335, 0.3202], ["N", 0.9366, 0.845, 0.228], ["N", 0.9937, 0.7517, 0.6451], ["N", 0.4058, 0.4498, 0.9906], ["N", 0.9092, 0.7702, 0.8847], ["O", 0.9993, 0.7532, 0.4437], ["O", 0.9925, 0.2318, 0.9649], ["O", 0.1468, 0.8683, 0.0456], ["Si", 0.9064, 0.5627, 0.1427], ["Si", 0.1666, 0.3373, 0.1938], ["N", 0.5326, 0.2506, 0.6088], ["Si", 0.7507, 0.9877, 0.4923], ["Si", 0.0913, 0.5555, 0.9324], ["O", 0.4568, 0.0495, 0.9467], ["B", 0.617, 0.7268, 0.7847], ["N", 0.4969, 0.3298, 0.1349], ["N", 0.1293, 0.1148, 0.4368], ["N", 0.1318, 0.0038, 0.2146], ["Si", 0.8833, 0.1979, 0.8862], ["O", 0.7641, 0.0848, 0.1622], ["N", 0.6125, 0.6104, 0.7498], ["Si", 0.4408, 0.2474, 0.4931], ["N", 0.8237, 0.5561, 0.8256], ["Si", 0.61, 0.4939, 0.2643], ["Si", 0.3384, 0.3379, 0.0684], ["O", 0.6743, 0.5821, 0.3516], ["N", 0.8316, 0.076, 0.5636], ["Si", 0.3508, 0.124, 0.92], ["N", 0.7898, 0.8345, 0.5294], ["N", 0.3063, 0.3302, 0.2182]]}, "run_times": ["r²SCAN and HSE06 on the channel's crystal in our DFT code (8 atoms): 8 s on 16 vCPUs (Intel Xeon).", "melt, quench and vibrations of the glass with PET-MAD, 6 runs (128 atoms): 1,147 to 2,324 s each on 4 vCPUs (AMD EPYC, Intel Xeon).", "r²SCAN relaxation of the glass in our DFT code, 6 runs (128 atoms): 205 to 274 s each on 16 vCPUs (AMD EPYC, Intel Xeon).", "levels of the glass in our DFT code, once with HSE06 and twice with dielectric-dependent PBE0, 6 runs (128 atoms): 194 to 279 s each on 16 vCPUs (AMD EPYC, Intel Xeon).", "melt and quench of the insulator on the channel with PET-MAD, 10 runs (303 atoms): 920 to 2,549 s each on 16 vCPUs (AMD EPYC, Intel Xeon).", "r²SCAN relaxation of the stack in our DFT code, 10 runs (399 atoms): 136 to 517 s each on 16 vCPUs (AMD EPYC, Intel Xeon)."]}